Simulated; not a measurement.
{"formula": "YbRu2O6", "space_group": "P-31m", "property": "effective masses", "method": {"name": "r²SCAN without spin–orbit coupling or phonons, as the bare bands' conductivity masses, averaged over each edge's carriers at 300 K", "program": "The DFT code and BoltzTraP2 26.3.1"}, "notes": ["A carrier's mass is the harmonic mean over directions.", "The distance to the next band is the least at one k-point, among the states within 0.1 eV of the edge.", "The masses are averaged over magnetic domains.", "Spin–orbit coupling on its heavy atoms can change the masses markedly.", "The moments are held in their order, which a real crystal may have lost at 300 K. Another order, even of nearly the same energy, can halve or double a heavy mass.", "The remaining notes are on the crystal's structure and ground state.", "r²SCAN binds trivalent Yb too weakly, by about 0.6 eV for each Yb atom beyond its usual error, and divalent YbCl₂ by 0.4, in our tests against measurement. It also puts Yb's filled 4f levels too high, which narrows the gap of a compound of divalent Yb or closes it.", "Beside the open 4f shell of trivalent Ce, Eu or Yb, the gap in r²SCAN usually opens at the 4f levels, and was 4 to 8 times too narrow in our tests on five oxides.", "The magnetic orders were compared without spin–orbit coupling, which is strong on Ru, and can change which is lowest.", "r²SCAN can choose the wrong magnetic order, or give one to a crystal that really has none."], "caution": "Some of these results are doubtful; see the notes after them.", "values": {"electron_mass_mₑ": 5.1, "electron_masses_by_direction_mₑ": {"in the ab plane": 4.3, "along c": 8.1}, "electron_density_of_states_mass_mₑ": 7.4, "effective_density_of_conduction_states_at_300_K_per_cm3": 5e+20, "distance_to_the_next_conduction_band_of_its_spin_eV": 0.22, "hole_mass_mₑ": 7.1, "hole_masses_by_direction_mₑ": {"in the ab plane": 7.2, "along c": 7.0}, "hole_density_of_states_mass_mₑ": 9.0, "effective_density_of_valence_states_at_300_K_per_cm3": 6.8e+20, "distance_to_the_next_valence_band_of_its_spin_eV": 0.38}, "structure": {"cell": {"a": 5.081, "c": 4.868}, "sites": [["Yb", "1a", 0, 0, 0], ["Ru", "2d", "1/3", "2/3", 0.5], ["O", "6k", 0.3546, 0, 0.2777]], "relaxed_in": "r²SCAN", "starting_structure": "a guess, made by putting other elements into another crystal's structure, and relaxing or resizing it with learned potentials"}, "ground_state": {"method": "r²SCAN", "program": "dft", "energy_above_hull_meV_per_atom": 9, "magnetic_order": "antiferromagnetic", "kind_of_order_is_decided_in_this_method": false}, "notes_on_the_results": {"notes": ["HSE06 puts a band edge in another valley, so the masses may differ from these.", "The gap of these bands, 0.15 eV, is well under HSE06's, 1.02, but HSE06 can overstate the gaps of such compounds, so either may be the nearer.", "The real crystal may be a metal, without these band edges.", "The magnetic cell is twice as large as the crystal's primitive cell. That folds the bands, so the next band can be the same one, brought from another wavevector.", "The remaining notes are on the crystal's structure and ground state.", "The magnetic order is undecided, since the states that were compared may fill their orbitals differently.", "An earlier run with moments ended about 51 meV per atom below the ground state that is given, in a state of the electrons that the final runs didn't find again. So the crystal's energy is probably too high by about that, and the differences between its magnetic orders are in doubt.", "In its magnetic order, a distortion strains the crystal by up to 1.3% and shifts atoms by up to 0.07 Å, which is averaged out in the structure that is given."], "on_the_method": {"known_error": "We have no test on magnets or on bands as narrow as its electrons' and holes', whose masses depend strongly on the functional, and whose real carriers often hop as small polarons."}}, "run_times": {"this_property": ["r²SCAN single point with band energies, 5 runs (18 atoms, 224 k-points, spin-polarised): from 29 s (bands at 88 k-points) to 77 s (bands at 320 k-points) on 16 vCPUs (Intel Xeon), summing to 4.3 min.", "BoltzTraP2, band interpolation and Boltzmann transport (18 atoms, 10 bands, 467 irreducible k-points): 8 s on 4 vCPUs (AMD EPYC).", "Together these used 69 vCPU-minutes."]}}